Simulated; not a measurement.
{"formula": "Cs6TeI2Br2", "space_group": "C2/m", "property": "orbital make-up of the electronic states", "method": {"name": "r²SCAN+rVV10, with Löwdin's projections of the states", "program": "our DFT code", "known_error": "In our tests on 61 crystals, our DFT code and VASP agreed within 0.05 eV on a centre and 1 point on a share nine times in ten, but another choice of orbitals often changes a share by 10 to 60% of itself, and typically moves a centre by 0.1 eV, or by 0.3 for an early metal's d and 0.7 for a metal's p."}, "notes": ["Our DFT code projects the states on free atoms' orbitals, made orthogonal by Löwdin's method, and our own script averages over energy, so counts and shares are approximate.", "A shell's centre is the mean energy of the middle 80% of its filled states, over all its element's atoms, and its marks are the means around their 10% and 90% points. Its count includes its share of the bonds, so a formally empty shell has one too.", "Energies are from the valence-band top, and states are counted down to −17 eV. A shell may have gaps between its marks, so its centre is a mean and needn't be a level. Weight in a distant band can pull a mark far out, and the centre too.", "The shares of the highest filled and the lowest empty state are means over any states that are degenerate with them. Those within 0.3 eV can differ, since a flatter band nearby can outweigh that state.", "The empty d shell of Cs isn't projected on, so the other atoms' shares take in part of that weight.", "These states are calculated without spin–orbit coupling, which would split Br 4p, Cs 5p, I 5p and Te 5p.", "The remaining notes are on the crystal's structure and ground state.", "The gap in r²SCAN+rVV10 is typically 20 to 30% too narrow, by our tests.", "With spin–orbit coupling a gap in r²SCAN+rVV10 is usually too narrow, so it needn't be nearer the real one than the gap without."], "caution": "Some of these results are doubtful; see the notes after them.", "values": {"filled_shells": {"Cs 5p": {"electrons_per_atom": 6.0, "centre_eV": -8.73, "lower_mark_eV": -8.9, "upper_mark_eV": -8.5}, "Te 5s": {"electrons_per_atom": 1.8, "centre_eV": -8.55, "lower_mark_eV": -9.4, "upper_mark_eV": -7.9}, "Te 5p": {"electrons_per_atom": 5.4, "centre_eV": -0.05, "lower_mark_eV": -0.1, "upper_mark_eV": 0.0}, "I 5p": {"electrons_per_atom": 5.8, "centre_eV": -2.25, "lower_mark_eV": -2.5, "upper_mark_eV": -2.1}, "Br 4p": {"electrons_per_atom": 5.8, "centre_eV": -2.77, "lower_mark_eV": -2.9, "upper_mark_eV": -2.6}}, "shares_within_0.3_eV_of_the_valence_band_top_percent": {"Te 5p": 88, "I 5p": 1, "the rest": 11}, "shares_within_0.3_eV_of_the_conduction_band_bottom_percent": {"Te 5s": 3, "Te 5p": 2, "I 5p": 1, "Br 4p": 1, "the rest": 94}, "shares_of_the_highest_filled_state_percent": {"Te 5p": 89, "I 5p": 1, "Br 4p": 1, "the rest": 10}, "shares_of_the_lowest_empty_state_percent": {"Te 5s": 4, "the rest": 96}}, "structure": {"cell": {"a": 9.069, "b": 16.132, "c": 9.333, "beta": 109.27}, "sites": [["Cs", "4i", 0.2492, 0, 0.7666], ["Cs", "8j", 0.2312, 0.1755, 0.2176], ["Te", "2a", 0, 0, 0], ["I", "4h", 0, 0.1701, 0.5], ["Br", "4g", 0, 0.3404, 0]], "relaxed_in": "r²SCAN+rVV10", "starting_structure": "a calculated one from the Alexandria database"}, "ground_state": {"method": "r²SCAN+rVV10", "program": "our DFT code", "energy_above_hull_meV_per_atom": 97, "magnetic_order": "none"}, "notes_on_the_results": {"notes": ["The highest energy at which Cs 5p holds most of the states is −8.56 eV, and the next band begins 0.65 eV above that.", "The rest of the states lies in shells that aren't named, such as most elements' outer s, or in no orbital, as between the atoms. At the conduction-band bottom it is so large that the named shells are a poor description. Most metals' empty p shells aren't projected on, so their neighbours' counts and shares take in part of that weight."]}, "run_times": {"this_property": ["Our DFT code, r²SCAN+rVV10 single point with density of states (11 atoms, 48 k-points, 448-point k-mesh for the density of states): 1.9 min on 16 vCPUs (Intel Xeon)."]}}